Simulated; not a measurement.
{"formula": "LaMgPd", "space_group": "Pmma", "property": "Bader charges", "method": {"name": "r²SCAN, with Bader's analysis of the density", "program": "our DFT code", "known_error": "In our tests on over 100 crystals, our DFT code's and VASP's mean charges of an element differed by 0.01 e in the median, and by about 0.3 e at most, in perchlorates, where our DFT code's match a calculation with all the electrons."}, "notes": ["Sites are numbered by element in the order of the structure's list, and are given only where an element's atoms differ by 0.05 e or more.", "A Bader charge is not an oxidation state: in a salt it's usually smaller, and in an alloy it also counts how the atoms share the space.", "Our own script averages the atoms' charges, and gives any maximum of the density on a bond between two like atoms of a non-metal or metalloid to those atoms.", "Electrons between the atoms, as in an electride, count as an atom's unless the density has a maximum there."], "structure": {"cell": {"a": 13.866, "b": 4.078, "c": 7.787}, "sites": [["La", "2e", 0.25, 0, 0.1285], ["La", "4i", 0.0403, 0, 0.7623], ["Mg", "2f", 0.25, 0.5, 0.775], ["Mg", "4j", 0.1326, 0.5, 0.4288], ["Pd", "2e", 0.25, 0, 0.5441], ["Pd", "4j", 0.0993, 0.5, 0.0511]], "relaxed_in": "r²SCAN", "starting_structure": "a calculated one from the Alexandria database"}, "values": {"mean_charges_e": {"La": 1.26, "Mg": 1.0, "Pd": -2.26}, "charges_of_unlike_sites_e": {"La1": 1.3, "La2": 1.24, "Mg1": 1.27, "Mg2": 0.86, "Pd1": -3.06, "Pd2": -1.86}, "mean_basin_volumes_Å3": {"La": 25.3, "Mg": 12.6, "Pd": 35.4}}, "ground_state": {"method": "r²SCAN", "program": "our DFT code", "energy_above_hull_meV_per_atom": 23, "magnetic_order": "none"}, "notes_on_the_results": {"notes": ["The remaining notes are on the crystal's structure and ground state.", "The crystal lies 23 meV per atom above another structure of this formula, one from the Materials Project in space group P-62m."]}, "run_times": {"this_property": ["Our DFT code, r²SCAN single point with Bader charges (18 atoms, 210 k-points): 27 s on 16 vCPUs (Intel Xeon)."]}}